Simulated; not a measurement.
{"formula": "CsNp(SO4)2", "space_group": "P2_1/c", "property": "relaxed structure and formation energy", "method": {"name": "r²SCAN+U (U = 1 eV on Np)", "program": "dft", "known_error": "On 18 oxides and halides of Np and Pu in our tests, each left out of the fit of its elements' energies, it missed measured formation enthalpies by 0.04 eV per atom on average, but, partly against estimated enthalpies, it put some halides 0.05 to 0.27 too low."}, "notes": ["The values with spin–orbit coupling rest on a further run, with no atom moved and the spins started along c. All the others leave it out.", "The hull is built from a list of measured and predicted phases of these elements, in the same method. Most of those were relaxed by a learned potential and then loosely by DFT, which in a few left the potential's cell as it was.", "The energies of the metals with a U, and of O₂, F₂ and Cl₂, each have a shift that is fitted to measured formation enthalpies.", "A label such as S1 counts that element's sites, in the structure's order.", "The formation energy is relative to bcc Cs, Np's fitted energy, orthorhombic S₈ and O₂'s fitted energy.", "Our list of phases has no other structure of this formula, so none was compared.", "The moments on neptunium are the spins alone, without the orbital moment, which opposes the spin and is usually as large or larger. The real moments on neptunium, and their order, may be quite different, or they may vanish.", "Neptunium has no stable isotope, so this crystal is radioactive.", "The formation energy isn't corrected for spin–orbit coupling.", "In our tests on NpO₂ and PuO₂, the gap in r²SCAN+U was 0.9 to 1.4 eV too narrow (against the measured gaps in McCleskey et al., J. Appl. Phys. 113, 013515, 2013).", "With spin–orbit coupling a gap in r²SCAN+U is usually too narrow, so it needn't be nearer the real one than the gap without.", "r²SCAN+U can choose the wrong magnetic order, or give one to a crystal that really has none."], "caution": "Some of these results are doubtful; see the notes after them.", "structure": {"cell": {"a": 5.439, "b": 14.623, "c": 10.706, "beta": 119.33}, "sites": [["Cs", "4e", 0.1703, 0.259, 0.4233], ["Np", "4e", 0.4233, 0.0004, 0.7324], ["S", "4e", 0.1512, 0.5794, 0.4091], ["S", "4e", 0.1868, 0.5964, 0.9223], ["O", "4e", 0.1016, 0.1356, 0.6536], ["O", "4e", 0.1608, 0.005, 0.4311], ["O", "4e", 0.1546, 0.0979, 0.1561], ["O", "4e", 0.2015, 0.0183, 0.8915], ["O", "4e", 0.2735, 0.6326, 0.3344], ["O", "4e", 0.2886, 0.6043, 0.5626], ["O", "4e", 0.3386, 0.6326, 0.0704], ["O", "4e", 0.3415, 0.6182, 0.8452]], "relaxed_in": "r²SCAN+U (U = 1 eV on Np)", "before_relaxation": {"source": "a measured one from the Crystallography Open Database", "space_group": "P2_1/c", "cell": {"a": 5.448, "b": 14.333, "c": 10.836, "beta": 119.84}, "sites": [["Cs", "4e", 0.1699, 0.2551, 0.4218], ["Np", "4e", 0.4301, 0.0007, 0.7395], ["S", "4e", 0.1516, 0.5826, 0.4114], ["S", "4e", 0.1831, 0.5933, 0.9195], ["O", "4e", 0.0983, 0.1365, 0.6548], ["O", "4e", 0.1452, 0.0087, 0.4227], ["O", "4e", 0.1503, 0.1017, 0.1543], ["O", "4e", 0.2053, 0.0174, 0.8981], ["O", "4e", 0.2732, 0.6347, 0.3369], ["O", "4e", 0.289, 0.6098, 0.5618], ["O", "4e", 0.3379, 0.6277, 0.0674], ["O", "4e", 0.3398, 0.614, 0.8462]]}}, "values": {"formation_energy_eV_per_atom": -2.296, "energy_above_hull_meV_per_atom": 0, "band_gap_eV": 3.02, "gap_is_direct": true, "least_direct_gap_eV": 3.02, "density_g_per_cm3": 5.03, "volume_Å3_per_atom": 15.46, "magnetic_order": "ferromagnetic", "kind_of_order_is_decided_in_this_method": false, "net_moment_μB_per_formula_unit": 4.0, "band_gap_with_spin_orbit_eV": 2.84, "dimensions_of_bonding": 3, "is_polar": false, "nearest_neighbours_Å": {"S–O": 1.47, "Np–O": 2.47, "Cs–O": 3.13}, "neighbours": {"Cs": "14 O at 3.13 to 3.72 Å", "Np": "9 O at 2.47 to 2.82 Å", "S1 and S2": "4 O at 1.47 to 1.50 Å", "O1, O5, O6, O7 and O8": "1 S at 1.47 to 1.49 Å, 1 Np at 2.49 to 2.55 Å and 2 Cs at 3.13 to 3.50 Å", "O2": "1 S at 1.50 Å, 2 Np at 2.78 and 2.82 Å and 1 Cs at 3.72 Å", "O3": "1 S at 1.48 Å, 1 Np at 2.47 Å and 2 Cs at 3.29 and 3.67 Å", "O4": "1 S at 1.48 Å, 1 Np at 2.54 Å and 1 Cs at 3.29 Å"}, "shortest_distances_of_other_pairs_Å": {"Np–S": 3.14, "Cs–S": 3.86}, "lowest_mixture_of_other_formulas": [{"formula": "NpO(SO4)", "space_group": "C2/c", "share_of_atoms": 0.486, "formation_energy_eV_per_atom": -2.426, "structure_is_by_analogy": true}, {"formula": "Cs2S2O7", "space_group": "P-1", "share_of_atoms": 0.458, "formation_energy_eV_per_atom": -1.903, "structure_is_by_analogy": true}, {"formula": "NpO2", "space_group": "Fm-3m", "share_of_atoms": 0.042, "formation_energy_eV_per_atom": -3.662, "structure_is_from": "the Materials Project"}, {"formula": "S", "share_of_atoms": 0.014}], "energy_above_that_mixture_meV_per_atom": -92}, "measured": ["Measured at an unlisted temperature: a = 5.448 Å, b = 14.333 Å, c = 10.836 Å and β = 119.84° (Cross et al., Inorganic Chemistry, 2014; COD 4340117). The relaxed volume is 1.1% larger. In the measured cell, the relaxed fractional coordinates put every atom within 0.11 Å of its measured place.", "Measured: volume 15.29 Å³/atom (296 K, diffraction)."], "notes_on_the_results": {"notes": ["DFT reaches this structure both by itself and after a learned potential has taken the relaxation's first steps. No distortion of lower symmetry was looked for, except any that an order of spins or orbitals brings, so the crystal may be unstable against one.", "The lowest orders that were compared lie within 1 meV per magnetic atom of each other, so in this method the crystal would order only below about 10 K, if at all, unless other pairs of spins couple more strongly.", "Through its 9 O, Np shares edges with 1 Np and 3 S, and corners with 3 S. Through its 4 O, S1 shares an edge with 1 Np, and corners with 2 Np. Through its 4 O, S2 shares edges with 2 Np, and a corner with 1 Np. That count leaves out Cs.", "The relaxed crystal is itself among the listed phases, and the Materials Project or the COD lists a sample in its space group.", "The magnetic order is undecided, since the lowest states are too close to rank with confidence.", "Occupations of the f shells' natural orbitals, out of 1 for each spin, with U = 1 eV on Np: Np, majority 1.00 × 3, 0.99, 0.04, 0.03, 0.02 and minority 0.03 × 2, 0.02, 0.01 × 4. These 5f orbitals are found without spin–orbit coupling, which would mix them, so the real states are combinations of them.", "The electrons with a U may settle in several states, and this is the lowest that a search found in this cell.", "The band gap is direct, at Γ. Both edges of the gap belong to the majority spin. The conduction bands are as low at a point near k = (0.06, 0, 0.28), to within 0.01 eV. Here k is in the reciprocal axes of the conventional cell.", "Its band edges weren't searched for again with spin–orbit coupling, so its gap with that may be too wide."]}, "run_times": {"relaxation_and_ground_state": ["The learned potential PET-OMat, first guess at the structure, which DFT may not use (48 atoms): 18 s on 4 vCPUs (AMD EPYC).", "r²SCAN+U single point, 30 runs (spin-polarised): from 29 s (48 atoms, 8 k-points, light settings) to 20 min (96 atoms, 28 k-points) on 16 vCPUs, summing to 1.8 h.", "r²SCAN+U search for the lowest filling of the orbitals, 3 runs (48 atoms, 4 k-points, spin-polarised, light settings): 67 to 93 s each on 4 vCPUs (AMD EPYC), summing to 4.1 min.", "r²SCAN+U relaxation, 2 runs (48 atoms, 12 k-points, spin-polarised): 5.1 min (8 steps) and 7.7 min (10 steps) on 16 vCPUs (AMD EPYC).", "r²SCAN+U single point with band energies, 3 runs (48 atoms, spin-polarised): from 90 s (12 k-points, bands at 16 k-points) to 3.7 min (56 k-points, bands at 46 k-points) on 16 vCPUs (AMD EPYC), summing to 8.4 min.", "r²SCAN+U+SOC single point with band energies (48 atoms, 12 k-points, bands at 16 k-points): 7.2 min on 32 vCPUs (AMD EPYC).", "Together these used 39 vCPU-hours."]}}